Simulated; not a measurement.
{"formula": "NaC10NF14", "space_group": "P-1", "property": "spin–orbit splittings at the band edges", "method": {"name": "r²SCAN with spin–orbit coupling", "program": "dft", "known_error": "In our tests on 11 semiconductors with no atom heavier than tellurium, r²SCAN's split-off energies were typically 5% under the measured ones (in Carrier and Wei, arXiv:cond-mat/0403409), while its gaps are usually too narrow, and its spin splittings have had only one test against measurement (Sakano et al., arXiv:1205.3005)."}, "notes": ["The bands, and so the gap, were made self-consistent with spin–orbit coupling, with no atom moved.", "The crystal has an inversion, which with time reversal keeps every level twofold, so no band's spins are split.", "Coordinates of k are in the reciprocal axes of the conventional cell.", "The remaining notes are on the crystal's structure and ground state.", "The gap of a halide in r²SCAN+rVV10 is typically 25 to 35% too narrow, by our tests."], "values": {"r²SCAN_gap_without_the_coupling_eV": 4.0, "r²SCAN_gap_with_the_coupling_eV": 4.0, "valence_top_at": "near k = (−0.08, 0.5, 0.08)", "conduction_bottom_at": "Γ", "valence_spin_splitting_meV": 0, "valence_spin_splitting_coefficient_α_eV_Å": 0, "conduction_spin_splitting_meV": 0, "conduction_spin_splitting_coefficient_α_eV_Å": 0}, "structure": {"cell": {"a": 6.859, "b": 9.65, "c": 10.324, "alpha": 63.64, "beta": 75.2, "gamma": 74.42}, "sites": [["Na", "2i", 0.1825, 0.0966, 0.4971], ["C", "2i", 0.0633, 0.7782, 0.7739], ["C", "2i", 0.1313, 0.5584, 0.6896], ["C", "2i", 0.189, 0.7696, 0.3158], ["C", "2i", 0.2051, 0.7109, 0.663], ["C", "2i", 0.2757, 0.7655, 0.1807], ["C", "2i", 0.285, 0.8106, 0.3954], ["C", "2i", 0.4284, 0.6593, 0.7018], ["C", "2i", 0.4318, 0.1493, 0.8127], ["C", "2i", 0.4679, 0.805, 0.116], ["C", "2i", 0.4765, 0.852, 0.3228], ["N", "2i", 0.1842, 0.8332, 0.5222], ["F", "2i", -0.0011, 0.7349, 0.3719], ["F", "2i", 0.055, 0.6756, 0.9117], ["F", "2i", 0.0677, 0.4073, 0.3261], ["F", "2i", 0.1252, 0.9051, 0.7626], ["F", "2i", 0.1311, 0.1712, 0.2552], ["F", "2i", 0.1482, 0.4433, 0.8223], ["F", "2i", 0.1772, 0.7234, 0.1123], ["F", "2i", 0.2377, 0.5005, 0.5911], ["F", "2i", 0.2499, 0.106, 0.875], ["F", "2i", 0.4233, 0.0971, 0.6142], ["F", "2i", 0.4446, 0.5572, 0.8395], ["F", "2i", 0.4462, 0.2004, 0.0132], ["F", "2i", 0.4455, 0.4053, 0.3871], ["F", "2i", 0.503, 0.7857, 0.6802]], "relaxed_in": "r²SCAN+rVV10", "starting_structure": "a measured one from the Crystallography Open Database"}, "ground_state": {"method": "r²SCAN+rVV10", "program": "dft", "energy_above_hull_meV_per_atom": 273, "magnetic_order": "none"}, "notes_on_the_results": {"notes": ["Without the coupling, neither edge is a threefold level that lies clear of the other bands, so no split-off energy is given."]}, "run_times": {"this_property": ["r²SCAN single point, 2 runs (52 atoms): 11 s (24 k-points) and 32 s (72 k-points) on 16 vCPUs (AMD EPYC).", "r²SCAN single point with band energies, 2 runs (52 atoms, 24 k-points): 14 s (bands at 15 k-points) and 32 s (bands at 77 k-points) on 16 vCPUs (AMD EPYC).", "r²SCAN+SOC single point with band energies (52 atoms, 24 k-points, with a search for the band edges over many further k-points): 40 s on 16 vCPUs (AMD EPYC).", "Together these used 34 vCPU-minutes."]}}